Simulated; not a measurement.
{"fragment": "CH3CH(CH3)N", "formula": "C3H7N", "face": "CoSi₂(110)", "about": "Part of a network of reactions for the thermal atomic layer deposition of CoSi2 on itself. The slab was cut from the crystal at rev-vdW-DF2's lattice (a = 5.349 Å), and is 7.6 Å thick, with its lowest 60% of atoms held and Co and Si outermost. In rev-vdW-DF2 its surface energy is 16% above that of the lowest face that was tried, (111), at chemical potentials midway between those of the film's equilibria with its two neighbouring solids. In rev-vdW-DF2's tests of this slab with Cl, CO and an adatom, a finer k-mesh than the energies' moved an energy of adsorption by up to 0.03 eV (1.8%), a wider cell (where the site was the same) by 0.02 eV (1.3%), and more held layers by 0.03 eV (1.8%), where the percentages are of those energies' mean size.", "method": "Plane-wave PAW DFT. rev-vdW-DF2 made the structures and vibrations, from starts that learned potentials proposed, and r²SCAN+rVV10, optB88-vdW and RPBE are single points on those structures. optB88-vdW is close kin to rev-vdW-DF2, so their agreement shows little, and RPBE has no dispersion, so it binds large fragments too weakly. A star marks what is adsorbed. Each fragment is alone in its cell on a clean face, where a film that grows is crowded and rough. Energies are electronic, with no zero-point energy unless they say so. The slab is Co30Si60, with its lowest 54 atoms held, in a cell of 1.21 nm² by 25 Å, with a dipole correction. Its k-mesh is 2×2 shifted for structures and 3×3 shifted for energies, which are extrapolated from a Gaussian smearing of 0.2 eV. Each energy had a search for lower electronic states. rev-vdW-DF2's also tested for a magnet, and the other methods have spin only where it found one. Free molecules and solids were relaxed in rev-vdW-DF2 too, in cells and meshes of their own, and each method has one cutoff for them and the slab. Atoms count as bonded within 1.22 times the sum of their covalent radii plus 0.1 Å, and hollows of different stacking aren't told apart. Wavenumbers are with the slab held still, so by the reduced mass the stretch of a bond to one of its atoms is too low, by up to about half where that atom is much the lighter.", "search": "The learned potential PET-MAD relaxed 112 starts, which were made by docking it at random sites. It then tried 64 changes to the lowest. Another learned potential relaxed 144 more starts. DFT relaxed 4 of the proposed structures.", "known_errors": ["Against 9 binding energies of H, O and small molecules on Ru, Rh and Ir, derived from measurements, the mean absolute error was 0.33 eV (29% of the mean size) in rev-vdW-DF2, 0.49 (43%) in r²SCAN+rVV10, 0.33 (29%) in optB88-vdW and 0.29 (25%) in RPBE. In rev-vdW-DF2, all of them were too strong. RPBE's error is mostly that of NH₃ and two alkanes, which it binds too weakly or not at all. In rev-vdW-DF2, 7 differences between them of over 0.2 eV (0.61 on average) were 25% off, and 100% had the right sign. So rev-vdW-DF2 missed our pass mark (0.2 eV and 25%, with differences under 50% off and 85% right in sign). Trends between faces are barely tested. No measured case had a halogen, a precursor or a large ligand, or was on Mo or a compound.", "A random 75 early fragments were searched again, about three times as hard and from another seed. In rev-vdW-DF2 that found a state over 0.1 eV lower (3% of a mean formation energy) in 6 of them, by at most 0.8 eV. The larger ones among them had had about 50 to 65 starts on PET-MAD, where later ones have 112."], "first_starts_that_became_something_else_on_PET-MAD": {"CH3CHNCH3*": 10, "CH3C(CH3)N* + H*": 4}, "formation_energy_eV": {"reaction": "3 CH4(g) + NH3(g) → CH3CH(CH3)N* + 4 H2(g)", "rev-vdW-DF2": 1.01, "r²SCAN+rVV10": 1.21, "optB88-vdW": 0.88, "RPBE": 2.33, "range": "1.45 eV, 107% of their mean size (0.33 eV without RPBE)", "signs": "agree"}, "in_rev-vdW-DF2": {"bonded": "N to 2 Si", "bonds_to_the_slab_Å": {"N11–Si(s)": [1.75, 1.76]}, "own_bonds_Å": {"C1–C5": 1.53, "C5–C7": 1.53, "C5–N11": 1.47}, "bader_charge_e": -1.43, "bader_charges_e": {"C1": 0.02, "C5": 0.37, "C7": 0.02, "N11": -1.81}, "work_function_eV": {"clean": 5.09, "with_it": 4.67}, "largest_move_of_a_slab_atom_Å": 0.07, "wavenumbers_cm-1": "36 62 83 168 230 250 278 403 441 472 669 844 901 920 998 1105 1115 1148 1292 1320 1343 1362 1421 1426 1437 1444 2894 2917 2922 2988 2993 3013 3016", "structure_Å": "C1 0.00 0.00 3.15; H2 0.99 0.40 2.86; H3 -0.77 0.68 2.76; H4 -0.05 0.00 4.25; C5 -0.19 -1.41 2.60; H6 -1.19 -1.78 2.90; C7 0.86 -2.38 3.15; H8 0.70 -3.40 2.76; H9 1.87 -2.06 2.86; H10 0.82 -2.41 4.25; N11 -0.17 -1.41 1.13; Si(s) -1.42 -1.85 -0.02; Si(s) 1.09 -0.96 -0.02"}, "run_times": ["a search for a fragment's poses with the learned potential PET-MAD (101 atoms): 1,662 s on 16 vCPUs (Intel Xeon).", "relaxations with a learned potential, and not DFT (101 atoms): 27 s on one shared H100.", "rev-vdW-DF2 relaxation of a slab, 5 runs (90 to 101 atoms): 25 to 336 s each on 16 vCPUs (AMD EPYC, Intel Xeon).", "rev-vdW-DF2 single point on a slab, with a search for lower electronic states, 3 runs (90 to 101 atoms): 59 to 470 s each on 16 vCPUs (AMD EPYC, Intel Xeon).", "r²SCAN+rVV10 single point on a slab, with a search for lower electronic states, 2 runs (90 to 101 atoms): 132 to 213 s each on 16 vCPUs (AMD EPYC, Intel Xeon).", "optB88-vdW single point on a slab, with a search for lower electronic states, 2 runs (90 to 101 atoms): 97 to 154 s each on 16 vCPUs (Intel Xeon).", "RPBE single point on a slab, with a search for lower electronic states, 2 runs (90 to 101 atoms): 38 to 139 s each on 16 vCPUs (AMD EPYC, Intel Xeon).", "rev-vdW-DF2 force constants of an adsorbate by finite differences in the DFT code, 2 runs (101 atoms): 437 to 694 s each on 16 vCPUs (AMD EPYC)."]}